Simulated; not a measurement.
{"formula": "Cs2Dy2US6", "space_group": "C2/m", "property": "orbital make-up of the electronic states", "method": {"name": "r²SCAN+rVV10, with Löwdin's projections of the states", "program": "our DFT code", "known_error": "In our tests on 61 crystals, our DFT code and VASP agreed within 0.05 eV on a centre and 1 point on a share nine times in ten, but another choice of orbitals often changes a share by 10 to 60% of itself, and typically moves a centre by 0.1 eV, or by 0.3 for an early metal's d and 0.7 for a metal's p."}, "notes": ["Our DFT code projects the states on free atoms' orbitals, made orthogonal by Löwdin's method, and our own script averages over energy, so counts and shares are approximate.", "A shell's centre is the mean energy of the middle 80% of its filled states, over all its element's atoms, and its marks are the means around their 10% and 90% points. Its count includes its share of the bonds, so a formally empty shell has one too.", "Energies are from the valence-band top, and states are counted down to −12 eV, or −17 for Cs 5p, Dy 5d, U 6d and S 3p. A shell may have gaps between its marks, so its centre is a mean and needn't be a level. Weight in a distant band can pull a mark far out, and the centre too.", "In reality the 5f states of U are much changed by spin–orbit coupling and by correlation, which are left out, so their figures are only a rough guide.", "The shares of the highest filled and the lowest empty state are means over any states that are degenerate with them. Those within 0.3 eV can differ, since a flatter band nearby can outweigh that state.", "The rest of the states lies in shells that aren't named, such as most elements' outer s, or in no orbital, as between the atoms. Most metals' empty p shells aren't projected on, so their neighbours' counts and shares take in part of that weight.", "The empty d shell of Cs isn't projected on, so the other atoms' shares take in part of that weight.", "The d shells of Dy and U are wide enough to take in part of the neighbours' states, so their weight in the filled states can be too high.", "These states are calculated without spin–orbit coupling, which would split Cs 5p.", "The remaining notes are on the crystal's structure and ground state.", "Dy is calculated as trivalent, with its 4f electrons held in the core, so their moment and levels are left out. Its PAW file is pslibrary's, regenerated with an added f projector that was set by agreement with VASP.", "A partly filled 5f shell has several states in r²SCAN, and a calculation can end in one that is up to 0.1 eV per atom above the lowest, with another gap and another ranking of the magnetic orders.", "The ground state's moments on uranium are the spins alone, without the orbital moments that spin–orbit coupling brings. The real moments on uranium, and their order, may be quite different, or they may vanish.", "r²SCAN puts the filled 5f levels of uranium too high and the empty ones too low, so the real gap may be much wider than r²SCAN's.", "The ground state's values with spin–orbit coupling are our DFT code's without it, plus the changes that VASP finds in r²SCAN, since our DFT code can't add it with our PAW files that hold 4f electrons in the core.", "r²SCAN+rVV10 can choose the wrong magnetic order, or give one to a crystal that really has none."], "caution": "The crystal's structure or ground state is in some doubt; see the notes after the results.", "structure": {"cell": {"a": 6.945, "b": 12.071, "c": 8.494, "beta": 106.17}, "sites": [["Cs", "4g", 0, 0.1681, 0], ["Dy", "4h", 0, 0.3333, 0.5], ["U", "2c", 0, 0, 0.5], ["S", "4i", 0.2693, 0, 0.3218], ["S", "8j", 0.2253, 0.1659, 0.6786]], "relaxed_in": "r²SCAN+rVV10", "starting_structure": "a calculated one from the Alexandria database"}, "values": {"filled_shells": {"Cs 5p": {"electrons_per_atom": 6.0, "centre_eV": -8.93, "lower_mark_eV": -9.4, "upper_mark_eV": -8.6}, "Dy 5d": {"electrons_per_atom": 1.8, "centre_eV": null, "lower_mark_eV": null, "upper_mark_eV": -2.2}, "U 6d": {"electrons_per_atom": 2.3, "centre_eV": null, "lower_mark_eV": null, "upper_mark_eV": -2.5}, "U 5f": {"electrons_per_atom": 2.8, "centre_eV": -0.7, "lower_mark_eV": -2.4, "upper_mark_eV": 0.0}, "S 3p": {"electrons_per_atom": 4.8, "centre_eV": -2.66, "lower_mark_eV": -3.8, "upper_mark_eV": -1.7}}, "shares_within_0.3_eV_of_the_valence_band_top_percent": {"U 5f": 88, "S 3p": 8, "Dy 5d": 2, "the rest": 1}, "shares_within_0.3_eV_of_the_conduction_band_bottom_percent": {"U 5f": 78, "S 3p": 11, "Dy 5d": 6, "the rest": 4}, "shares_of_the_highest_filled_state_percent": {"U 5f": 88, "S 3p": 10, "Dy 5d": 2, "the rest": 1}, "shares_of_the_lowest_empty_state_percent": {"U 5f": 79, "Dy 5d": 11, "S 3p": 7, "the rest": 4}}, "ground_state": {"method": "r²SCAN+rVV10", "program": "our DFT code", "energy_above_hull_meV_per_atom": 0, "magnetic_order_without_4f_moments": "antiferromagnetic"}, "notes_on_the_results": {"notes": ["Part of Dy 5d lies far down, among the s bands, which pull its lower mark down to −12.3 eV, and can pull its centre too, which comes out at −4.02 eV, so neither is given as a value.", "Part of U 6d lies far down, among the s bands, which pull its lower mark down to −12.5 eV, and can pull its centre too, which comes out at −4.81 eV, so neither is given as a value.", "The highest energy at which Cs 5p holds most of the states is −8.59 eV, and the next band begins 4.15 eV above that.", "The remaining notes are on the crystal's structure and ground state.", "In its magnetic order, a distortion strains the crystal by up to 0.3%, which is averaged out in the structure that is given."]}, "run_times": {"this_property": ["Our DFT code, r²SCAN+rVV10 single point with density of states (22 atoms, 60 k-points, 280-point k-mesh for the density of states, spin-polarised): 13 min on 16 vCPUs (Intel Xeon)."]}}